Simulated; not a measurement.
{"formula": "Ca2MgIr3Si4", "space_group": "P-4m2", "property": "relaxed structure and formation energy", "method": {"name": "r²SCAN", "program": "dft", "known_error": "On alloys and other crystals with few anions or none in our tests, it missed measured formation enthalpies by 0.05 eV per atom and volumes by 1.5% on average. Its competing phases and elements may have used any of our builds. Put on one zero, their energies agreed within 0.13 meV per atom in nine of ten, but about one magnetic run in fifty ended in another state."}, "notes": ["A learned potential took the relaxation's first steps, and DFT finished it. No distortion of lower symmetry was looked for, except any that an order of spins or orbitals brings, so the crystal may be unstable against one.", "The values with spin–orbit coupling rest on a further run, with no atom moved. All the others leave it out.", "The hull is built from a list of measured and predicted phases of these elements, in the same method. Most of those were relaxed by a learned potential and then loosely by DFT, which in a few left the potential's cell as it was.", "In our tests the cohesive energies of 22 transition metals missed by 0.4 eV per atom on average, and a compound carries its elements' errors in proportion.", "The states at the Fermi level are averaged over about 0.1 eV.", "A label such as Ir1 counts that element's sites, in the structure's order.", "The formation energy is relative to fcc Ca, hcp Mg, fcc Ir and diamond Si.", "Our list of phases has no other structure of this formula, so none was compared."], "values": {"formation_energy_eV_per_atom": -0.752, "energy_above_hull_meV_per_atom": 115, "cohesive_energy_eV_per_atom": 5.34, "band_gap_eV": 0.0, "states_at_fermi_level_per_eV_per_atom": 0.51, "unenhanced_sommerfeld_coefficient_mJ_per_K2_per_mol_of_atoms": 1.2, "density_g_per_cm3": 7.57, "volume_Å3_per_atom": 17.41, "magnetic_order": "none", "formation_energy_with_spin_orbit_eV_per_atom": -0.746, "band_gap_with_spin_orbit_eV": 0.0, "states_at_fermi_level_with_spin_orbit_per_eV_per_atom": 0.49, "dimensions_of_bonding": 3, "is_polar": false, "nearest_neighbours_Å": {"Ir–Si": 2.39, "Mg–Si": 2.54, "Ca–Si": 3.13}, "neighbours": {"Ca": "8 Si (4 at 3.13 and 4 at 3.23 Å), 6 Ir (4 at 3.16 and 2 at 3.36 Å) and 2 Mg at 3.36 Å", "Mg": "4 Si at 2.54 Å, 4 Ir at 2.91 Å and 4 Ca at 3.36 Å", "Ir1": "4 Si at 2.54 Å, 4 Mg at 2.91 Å and 4 Ca at 3.36 Å", "Ir2": "5 Si (1 at 2.39 and 4 at 2.41 Å) and 4 Ca at 3.16 Å", "Si1 and Si2": "4 Ir at 2.41 Å, 4 Si at 2.91 Å and 4 Ca at 3.23 Å", "Si3": "3 Ir (1 at 2.39 and 2 at 2.54 Å), 2 Mg at 2.54 Å and 4 Ca at 3.13 Å"}, "shortest_distances_of_other_pairs_Å": {"Ir–Ir": 3.85}, "lowest_mixture_of_other_formulas": [{"formula": "CaIr2Si2", "space_group": "I4/mmm", "share_of_atoms": 0.5, "formation_energy_eV_per_atom": -1.022, "structure_is_by_analogy": true}, {"formula": "Ca2Ir3Si5", "space_group": "C2/c", "share_of_atoms": 0.25, "formation_energy_eV_per_atom": -0.862, "structure_is_from": "Alexandria"}, {"formula": "CaMgSi", "space_group": "Pnma", "share_of_atoms": 0.15, "formation_energy_eV_per_atom": -0.503, "structure_is_from": "the Materials Project"}, {"formula": "Mg2IrSi", "space_group": "P6_3/mmc", "share_of_atoms": 0.1, "formation_energy_eV_per_atom": -0.642, "structure_is_from": "OQMD"}], "energy_above_that_mixture_meV_per_atom": 115}, "structure": {"cell": {"a": 4.113, "c": 10.29}, "sites": [["Ca", "2g", 0, 0.5, 0.2582], ["Mg", "1a", 0, 0, 0], ["Ir", "1b", 0.5, 0.5, 0], ["Ir", "2g", 0, 0.5, 0.6228], ["Si", "1c", 0.5, 0.5, 0.5], ["Si", "1d", 0, 0, 0.5], ["Si", "2g", 0, 0.5, 0.855]], "relaxed_in": "r²SCAN", "before_relaxation": {"source": "a calculated one from the Alexandria database", "space_group": "P-4m2", "cell": {"a": 4.152, "c": 10.297}, "sites": [["Ca", "2g", 0, 0.5, 0.2586], ["Mg", "1a", 0, 0, 0], ["Ir", "1b", 0.5, 0.5, 0], ["Ir", "2g", 0, 0.5, 0.6218], ["Si", "1c", 0.5, 0.5, 0.5], ["Si", "1d", 0, 0, 0.5], ["Si", "2g", 0, 0.5, 0.8553]]}}, "notes_on_the_results": {"notes": ["No lower state came from starting with parallel spins."]}, "run_times": {"relaxation_and_ground_state": ["The learned potential PET-MAD, first guess at the structure, which DFT may not use (10 atoms): 16 s on 4 vCPUs (Intel Xeon).", "r²SCAN single point, 5 runs (10 atoms): from 9 s (196 k-points, light settings) to 19 s (486 k-points) on 4 vCPUs, summing to 69 s.", "r²SCAN relaxation (10 atoms, 256 k-points, 5 steps): 9 s on 16 vCPUs (AMD EPYC).", "r²SCAN single point with band energies (10 atoms, 256 k-points, bands at 126 k-points): 11 s on 16 vCPUs (AMD EPYC).", "r²SCAN single point with density of states (10 atoms, 147 k-points, 1,176-point k-mesh for the density of states): 16 s on 4 vCPUs (Intel Xeon).", "r²SCAN+SOC single point with density of states (10 atoms, 147 k-points, 1,176-point k-mesh for the density of states): 24 s on 16 vCPUs (AMD EPYC).", "Together these used 18 vCPU-minutes."]}}